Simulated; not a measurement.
{"material": "amorphous Ti₆₀Nb₂₆Hf₁₄ oxide", "family": "optical oxide films and glasses", "design": {"base": "Ti", "second": "Hf", "second_percent": 14, "third": "Nb", "third_percent": 26, "fourth": null, "fourth_percent": 0}, "nominal_atomic_percent": {"Hf": 4.47, "Nb": 8.31, "O": 68.05, "Ti": 19.17}, "method": "One cell of this glass, which learned potentials quenched from the melt and DFT then relaxed. One cell's values scatter about the glass's. Springs kept the hot anions from pairing. So fast a quench leaves more disorder than a real glass has, and the composition may really crystallise or unmix. VASP then calculated the cells in r²SCAN+rVV10 at one k-point, without spin. A learned potential proposes how the ions follow a strain or a field, and directions in which it slides are pinned. That can leave one cell's modulus a fifth too high. The moduli are Voigt's averages, an upper bound. Neighbours are counted within 1.32 times the cation's usual distance to its three nearest anions, and their means are over the cations. The mean bond length averages each kind of bond's median. The formation energy is from the elements' crystals and molecules, with no correction. The electrons' responses are plain r²SCAN's. The spectrum is of independent electrons on a finer mesh, with the empty bands raised by HSE06's shift. Tauc's line is fitted where α is 30,000 to 200,000 per cm, and no gap is given where it ends well below the cells' lowest transitions. The index is at 633 nm, from ε∞ in a finite field, with that spectrum's dispersion.", "check_against_measurements": {"summary": "Against measurements on dense films and bulk glasses of oxides and oxynitrides, this method's mean error, and its root-mean-square error in a change, were: density 1% low and 5% (45 cases); Young's modulus 18% low and 21% (29 cases); index 1% high and 3% (34 cases); dielectric constant κ 3% low and 37% (76 cases); Tauc gap 13% low and 23% (31 cases, and 1 with no value). Over amorphous materials of all sorts, they were 1% high and 2% for 50 bond lengths, and 1% high and 13% for 53 coordination numbers. No formation energy or thermal conductivity was compared.", "properties": {"density": {"bar": "met", "least_change_taken_as_resolved": "12%"}, "Young's modulus": {"bar": "missed, with an error in a change of 21% (23% among films), against a bar of 11% and 64% for predicting no change", "least_change_taken_as_resolved": "26%"}, "refractive index": {"bar": "missed, with an error in a change of 4.1% among films, against a bar of 3.5% and 19% for predicting no change", "least_change_taken_as_resolved": "7%"}, "dielectric constant κ": {"bar": "missed, with an error in a change of 37% (45% among films), against a bar of 15% and 90% for predicting no change", "least_change_taken_as_resolved": "57%"}, "Tauc gap": {"bar": "missed, with an error in a change of 23%, against a bar of 9% and 39% for predicting no change", "least_change_taken_as_resolved": "26%"}, "mean bond length": {"bar": "missed, with an error in a change of 2.7% among films, against a bar of 2% and 22% for predicting no change", "least_change_taken_as_resolved": "4%"}, "mean coordination number": {"bar": "missed, with an error in a change of 13% (15% among films), against a bar of 10% and 69% for predicting no change", "least_change_taken_as_resolved": "17%"}}}, "atoms_in_the_cell": {"Hf": 4, "Nb": 8, "O": 66, "Ti": 19}, "density_g_per_cm3": 4.846, "youngs_modulus_gpa": 103.651, "mean_coordination": 5.71, "mean_bond_length_angstrom": 1.969, "formation_energy_ev_per_atom": -3.216, "static_dielectric_constant": 27.133, "refractive_index": 2.323, "tauc_gap_ev": 4.02, "bulk_modulus_gpa": 90.66, "shear_modulus_gpa": 39.578, "electronic_dielectric_constant": 5.102, "hse06_gap_between_levels_at_gamma_ev": 4.162, "failures": [], "structure_from_the_learned_potential": {"cubic_cell_side_angstrom": 10.55, "positions_angstrom": {"Hf": [[6.198, 6.159, 2.914], [8.034, 9.045, 8.167], [9.586, 8.686, 5.208], [3.598, 3.668, 6.019]], "Nb": [[2.972, 7.253, 5.192], [0.031, 5.672, 5.115], [1.119, 7.558, 2.186], [2.137, 2.074, 3.025], [5.538, 0.667, 1.801], [6.166, 9.197, 5.156], [9.101, 2.806, 4.504], [0.821, 3.087, 0.383]], "O": [[9.111, 6.681, 5.251], [5.661, 9.426, 7.477], [5.839, 6.818, 0.764], [0.421, 4.15, 9.461], [6.758, 9.502, 1.487], [6.39, 8.03, 3.697], [3.404, 3.447, 8.198], [4.786, 4.761, 2.023], [6.683, 0.437, 5.7], [2.432, 0.655, 4.298], [2.074, 3.787, 1.623], [8.055, 0.45, 8.219], [8.544, 1.796, 3.126], [9.53, 1.682, 6.095], [4.201, 8.71, 9.466], [4.69, 2.676, 0.018], [0.756, 1.6, 1.835], [4.776, 2.203, 5.324], [4.13, 9.002, 5.068], [5.295, 0.091, 10.465], [1.969, 1.896, 10.043], [2.953, 3.61, 3.953], [4.152, 6.414, 3.795], [2.627, 6.518, 1.506], [8.094, 6.936, 2.145], [3.299, 0.423, 8.037], [6.659, 5.454, 4.733], [1.584, 6.01, 3.828], [5.54, 4.083, 6.918], [6.733, 8.035, 9.342], [0.981, 7.404, 5.784], [0.258, 6.531, 8.486], [7.565, 3.165, 5.471], [7.795, 5.895, 7.806], [0.503, 10.021, 5.391], [5.684, 1.748, 8.135], [3.536, 0.953, 2.13], [5.176, 6.081, 8.538], [2.139, 2.39, 6.38], [6.387, 4.323, 9.971], [9.674, 4.516, 3.83], [3.0, 5.562, 6.01], [10.398, 4.648, 6.628], [0.035, 6.118, 1.512], [4.183, 9.047, 1.787], [1.158, 9.287, 9.077], [2.295, 8.428, 3.605], [8.617, 5.691, 10.155], [8.201, 9.668, 4.038], [8.779, 3.317, 8.332], [1.077, 8.999, 1.083], [9.552, 3.424, 1.115], [9.936, 1.282, 10.098], [9.205, 8.918, 9.839], [5.691, 2.336, 2.603], [9.847, 8.709, 7.283], [9.277, 10.241, 1.515], [7.314, 4.564, 2.042], [7.679, 8.562, 6.193], [5.41, 7.234, 6.218], [10.117, 8.178, 3.238], [7.191, 1.683, 0.827], [0.542, 2.324, 4.285], [5.396, 10.438, 3.565], [2.935, 7.862, 7.218], [0.608, 1.131, 7.778]], "Ti": [[4.636, 7.743, 7.958], [6.442, 5.673, 6.475], [8.9, 1.519, 1.275], [5.938, 3.541, 1.231], [6.245, 2.082, 6.23], [8.282, 8.863, 2.43], [10.53, 9.897, 10.383], [3.081, 5.242, 2.674], [9.626, 5.062, 8.437], [3.52, 9.875, 3.446], [0.963, 8.018, 7.82], [9.366, 1.672, 8.161], [5.311, 8.577, 0.486], [2.273, 1.86, 8.255], [0.794, 1.146, 5.767], [8.956, 5.373, 1.38], [5.11, 3.351, 8.969], [6.767, 6.182, 9.625], [4.9, 0.03, 8.689]]}}, "structure_relaxed_by_dft": {"cubic_cell_side_angstrom": 10.545, "positions_angstrom": {"Hf": [[6.194, 6.16, 2.911], [8.019, 9.026, 8.15], [9.563, 8.671, 5.193], [3.6, 3.663, 6.027]], "Nb": [[2.992, 7.24, 5.181], [0.043, 5.664, 5.105], [1.141, 7.565, 2.176], [2.127, 2.084, 3.036], [5.534, 0.677, 1.806], [6.134, 9.182, 5.153], [9.101, 2.835, 4.499], [0.826, 3.09, 0.367]], "O": [[9.107, 6.661, 5.232], [5.664, 9.394, 7.49], [5.835, 6.817, 0.784], [0.423, 4.116, 9.422], [6.748, 9.51, 1.515], [6.347, 8.004, 3.725], [3.427, 3.425, 8.202], [4.792, 4.755, 2.015], [6.693, 0.42, 5.71], [2.411, 0.656, 4.301], [2.091, 3.789, 1.616], [8.071, 0.438, 8.191], [8.579, 1.791, 3.129], [9.529, 1.723, 6.104], [4.197, 8.699, 9.476], [4.713, 2.638, 0.032], [0.746, 1.618, 1.83], [4.751, 2.162, 5.369], [4.107, 9.019, 5.096], [5.311, 0.077, 10.462], [1.975, 1.875, 10.044], [2.971, 3.608, 3.961], [4.156, 6.399, 3.792], [2.651, 6.53, 1.503], [8.093, 6.936, 2.143], [3.311, 0.426, 8.013], [6.655, 5.463, 4.74], [1.591, 6.004, 3.8], [5.54, 4.099, 6.916], [6.757, 8.048, 9.398], [0.971, 7.401, 5.761], [0.245, 6.505, 8.465], [7.541, 3.159, 5.438], [7.807, 5.925, 7.806], [0.463, 10.027, 5.387], [5.709, 1.738, 8.141], [3.529, 0.962, 2.14], [5.196, 6.102, 8.546], [2.119, 2.412, 6.396], [6.375, 4.334, 9.982], [9.67, 4.534, 3.782], [2.95, 5.546, 6.004], [10.353, 4.616, 6.597], [0.047, 6.13, 1.499], [4.181, 9.065, 1.803], [1.173, 9.271, 9.044], [2.299, 8.424, 3.608], [8.607, 5.679, 10.163], [8.185, 9.655, 4.012], [8.738, 3.327, 8.323], [1.082, 8.999, 1.059], [9.556, 3.432, 1.099], [9.932, 1.303, 10.086], [9.218, 8.94, 9.813], [5.693, 2.338, 2.625], [9.828, 8.684, 7.268], [9.295, 10.249, 1.504], [7.316, 4.562, 2.052], [7.652, 8.521, 6.183], [5.343, 7.217, 6.206], [10.12, 8.181, 3.223], [7.191, 1.678, 0.845], [0.549, 2.349, 4.294], [5.39, 10.439, 3.579], [2.91, 7.852, 7.205], [0.608, 1.11, 7.779]], "Ti": [[4.601, 7.735, 7.958], [6.437, 5.682, 6.475], [8.913, 1.534, 1.276], [5.952, 3.542, 1.243], [6.255, 2.059, 6.227], [8.322, 8.88, 2.402], [0.009, 9.908, 10.344], [3.073, 5.223, 2.665], [9.589, 5.059, 8.428], [3.517, 9.889, 3.456], [0.95, 7.997, 7.793], [9.362, 1.679, 8.149], [5.31, 8.582, 0.499], [2.272, 1.854, 8.256], [0.786, 1.15, 5.775], [8.968, 5.371, 1.41], [5.126, 3.333, 8.981], [6.772, 6.2, 9.655], [4.904, 0.03, 8.687]]}}, "run_times": ["melt and quench on the learned potential PET-MAD-S 1.6, 6 runs (97 to 100 atoms): 7,473 to 8,777 s each on 4 vCPUs (AMD EPYC).", "r²SCAN+rVV10 relaxation in VASP, 6 runs (97 to 100 atoms): 359 to 3,126 s each on 16 vCPUs (AMD EPYC, Intel Xeon).", "r²SCAN response to a field in VASP, 4 runs (97 to 100 atoms): 1,277 to 3,351 s each on 16 vCPUs (AMD EPYC, Intel Xeon).", "r²SCAN+rVV10 force constants in VASP, 4 runs (97 to 100 atoms): 609 to 2,626 s each on 16 vCPUs (AMD EPYC, Intel Xeon).", "r²SCAN+rVV10 elastic constants in VASP, 5 runs (97 to 100 atoms): 923 to 1,099 s each on 16 vCPUs (AMD EPYC, Intel Xeon).", "HSE06 levels in VASP, 4 runs (97 to 100 atoms): 223 to 320 s each on 16 vCPUs (AMD EPYC, Intel Xeon).", "r²SCAN optical spectrum in VASP, 4 runs (97 to 100 atoms): 583 to 724 s each on 16 vCPUs (AMD EPYC, Intel Xeon).", "r²SCAN+rVV10 elastic constants in VASP, with no result: 1,187 s on 16 vCPUs (Intel Xeon)."]}